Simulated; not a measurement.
{"formula": "YGa6", "space_group": "P4/nbm", "property": "phonon spectrum", "method": {"name": "harmonic phonons by finite displacements in r²SCAN", "program": "Our DFT code for the forces and phonopy 4.13 for the interpolation, with our own scripts for the force constants and sums", "known_error": "In our tests of r²SCAN, 11 of 136 crystals with a measured structure had an imaginary mode, and in 7 crystals whose lowest mode was at 20i to 73i cm⁻¹, VASP's lay within 9 cm⁻¹ of it."}, "notes": ["The force constants are from frozen waves at 6 distinct wavevectors, on a superlattice that is at least 11 Å across. The softest waves were calculated again with more k-points.", "The electrons are smeared by 0.15 eV, which weakens any anomaly that comes from the Fermi surface.", "The zone's boundary is listed only where a wave doubles the cell.", "In a metal an imaginary mode can depend on the functional: in our test on a compound without moments, one of about 70i cm⁻¹ in r²SCAN was a real 75 in PBEsol.", "The k-points can move a metal's low modes far: in our tests a denser mesh raised one by half in one metal, and made a large imaginary one real in another.", "The dispersion's lines are in the reciprocal axes of the conventional cell, and run from Γ up to the wave that doubles the primitive cell. A point with * is interpolated, which is least sure for the lowest branches, and can make a real mode imaginary.", "A negative frequency is an imaginary one."], "caution": "Some of these results are doubtful; see the notes after them.", "values": {"has_imaginary_modes": true, "most_imaginary_frequency_cm-1": -22, "most_imaginary_at": "Γ", "highest_frequency_cm-1": 262, "optical_frequencies_at_gamma_cm-1": [-22, -20, -20, 48, 48, 53, 65, 65, 68, 81, 97, 102, 102, 118, 118, 123, 124, 124, 125, 127, 129, 141, 146, 160, 160, 175, 175, 184, 189, 196, 196, 196, 196, 223, 237, 238, 238, 261, 262], "frequencies_at_zone_boundary_cm-1": {"Z": [-5, -5, 17, 31, 31, 41, 55, 55, 63, 63, 67, 73, 88, 99, 99, 109, 117, 118, 118, 119, 122, 122, 124, 125, 146, 146, 159, 159, 164, 182, 182, 196, 196, 197, 197, 198, 231, 237, 237, 248, 253, 257], "X": [22, 22, 39, 39, 49, 49, 66, 66, 77, 77, 78, 78, 92, 92, 93, 93, 110, 110, 117, 117, 123, 123, 133, 133, 136, 136, 176, 176, 178, 178, 186, 186, 186, 186, 196, 196, 236, 236, 237, 237, 259, 259], "R": [22, 22, 41, 41, 53, 53, 67, 67, 73, 73, 84, 84, 86, 86, 98, 98, 106, 106, 118, 118, 123, 123, 136, 136, 146, 146, 147, 147, 182, 182, 188, 188, 193, 193, 197, 197, 233, 233, 244, 244, 255, 255], "A": [33, 33, 53, 53, 61, 61, 66, 66, 68, 68, 77, 77, 81, 81, 84, 84, 109, 109, 123, 123, 135, 135, 137, 137, 153, 153, 166, 166, 185, 185, 186, 186, 190, 190, 193, 193, 238, 238, 241, 241, 256, 256], "M": [41, 41, 59, 59, 64, 64, 65, 65, 73, 73, 77, 77, 84, 84, 90, 90, 116, 116, 123, 123, 127, 127, 136, 136, 147, 147, 156, 156, 184, 184, 191, 191, 192, 192, 195, 195, 235, 235, 242, 242, 257, 257]}, "dispersion_cm-1": {"(ζ, 0, 0)": {"ζ = 0": [-22, -20, -20, 0, 0, 0, 48, 48, 53, 65, 65, 68, 81, 97, 102, 102, 118, 118, 123, 124, 124, 125, 127, 129, 141, 147, 160, 160, 175, 175, 184, 189, 196, 196, 196, 196, 223, 237, 238, 238, 261, 262], "ζ = 1/24*": [-22, -19, -18, 5, 6, 10, 47, 47, 54, 65, 65, 68, 81, 97, 102, 102, 117, 118, 123, 123, 124, 125, 127, 129, 141, 146, 160, 161, 175, 175, 184, 190, 196, 196, 196, 196, 223, 237, 238, 238, 261, 262], "ζ = 1/4*": [-11, 17, 23, 29, 38, 46, 47, 56, 70, 71, 72, 73, 80, 94, 98, 100, 106, 117, 119, 123, 124, 126, 128, 131, 140, 143, 164, 170, 175, 178, 182, 190, 192, 194, 194, 197, 229, 236, 237, 239, 260, 261], "ζ = 1/2": [22, 22, 39, 39, 49, 49, 66, 66, 77, 77, 78, 78, 92, 92, 93, 93, 110, 110, 117, 117, 123, 123, 133, 133, 136, 136, 176, 176, 178, 178, 186, 186, 186, 186, 196, 196, 236, 236, 237, 237, 259, 259]}, "(ζ, ζ, 0)": {"ζ = 0": [-22, -20, -20, 0, 0, 0, 48, 48, 53, 65, 65, 68, 81, 97, 102, 102, 118, 118, 123, 124, 124, 125, 127, 129, 141, 147, 160, 160, 175, 175, 184, 189, 196, 196, 196, 196, 223, 237, 238, 238, 261, 262], "ζ = 1/4*": [22, 36, 37, 37, 45, 53, 58, 63, 65, 69, 79, 82, 87, 93, 94, 96, 103, 117, 117, 122, 123, 130, 130, 130, 138, 144, 159, 179, 179, 180, 182, 183, 193, 194, 195, 196, 232, 237, 237, 239, 259, 259], "ζ = 1/2": [41, 41, 59, 59, 64, 64, 65, 65, 73, 73, 77, 77, 84, 84, 90, 90, 116, 116, 123, 123, 127, 127, 136, 136, 147, 147, 156, 156, 184, 184, 191, 191, 192, 192, 195, 195, 235, 235, 242, 242, 257, 257]}, "(0, 0, ζ)": {"ζ = 0": [-22, -20, -20, 0, 0, 0, 48, 48, 53, 65, 65, 68, 81, 97, 102, 102, 118, 118, 123, 124, 124, 125, 127, 129, 141, 147, 160, 160, 175, 175, 184, 189, 196, 196, 196, 196, 223, 237, 238, 238, 261, 262], "ζ = 1/4*": [-16, -16, -10, 28, 28, 44, 47, 47, 65, 65, 65, 68, 77, 93, 101, 101, 112, 118, 118, 123, 123, 123, 125, 143, 144, 152, 159, 159, 163, 179, 179, 194, 196, 196, 197, 197, 234, 235, 238, 238, 259, 260], "ζ = 1/2": [-5, -5, 17, 31, 31, 41, 55, 55, 63, 63, 67, 73, 88, 99, 99, 109, 117, 118, 118, 119, 122, 122, 124, 125, 146, 146, 159, 159, 164, 182, 182, 196, 196, 197, 197, 198, 231, 237, 237, 248, 253, 257]}}, "density_of_states": {"bin_width_cm-1": 20, "percent_of_modes": [2, 5, 8, 12, 9, 8, 12, 6, 5, 17, 0, 7, 7, 0], "percent_imaginary": 0.5}, "mean_frequency_cm-1": null, "zero_point_energy_meV_per_atom": null, "vibrational_entropy_J_per_K_mol_atoms": null, "isochoric_heat_capacity_J_per_K_mol_atoms": null}, "structure": {"origin_choice": 2, "cell": {"a": 5.933, "c": 7.505}, "sites": [["Y", "2c", 0.75, 0.25, 0], ["Ga", "4g", 0.25, 0.25, 0.1616], ["Ga", "8m", 0.064, 0.936, 0.3499]], "relaxed_in": "r²SCAN", "starting_structure": "a measured one from the Crystallography Open Database"}, "ground_state": {"method": "r²SCAN", "program": "our DFT code", "energy_above_hull_meV_per_atom": 0, "magnetic_order": "none"}, "notes_on_the_results": {"notes": ["There are imaginary modes at 2 of the 6 wavevectors that were calculated. The lowest calculated mode is 22i cm⁻¹ at Γ. It has 99% of its kinetic energy on Ga, and moves the atoms mostly perpendicular to c. Ga moves furthest. So the crystal, as calculated, would probably distort at 0 K, unless zero-point motion prevents it. Heat can make such a structure stable, which harmonic phonons can't show.", "The sums over the modes don't count as values, since they need every mode to be real. With every imaginary mode, which is 0.5% of all, taken as a real one of the same size, the sums over the zone give a mean frequency of 133 cm⁻¹, a zero-point energy of 24.7 meV per atom, and at 298 K an entropy of 40.9 and a heat capacity of 23.9 J/(K·mol of atoms). The lowest gap in the spectrum runs from 198 to 223 cm⁻¹."]}, "run_times": {"this_property": ["Our DFT code, r²SCAN single point (14 atoms, 432 k-points): 32 s on 4 vCPUs (AMD EPYC).", "Our DFT code, r²SCAN single point, 57 runs: from 16 s (14 atoms, 768 k-points) to 2.9 min (28 atoms, 384 k-points) on 16 vCPUs, summing to 93 min.", "phonopy, phonon spectrum and thermal properties from given force constants (14 atoms): 2 s on 4 vCPUs (AMD EPYC).", "phonopy, phonon density of states from given force constants (14 atoms): 2 s on 4 vCPUs (AMD EPYC).", "phonopy, phonon dispersion from given force constants (14 atoms): 1 s on 4 vCPUs (AMD EPYC).", "Together these used 25 vCPU-hours."]}}